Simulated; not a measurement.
{"formula": "PtSe2", "space_group": "P-3m1", "property": "the electronic and static permittivities, Born charges and optical vibrations at Γ", "method": {"name": "the dielectric response, starting from the crystal as relaxed in B3LYP", "program": "our DFT code", "run_in": "B3LYP", "by_quantity": ["birefringence: B3LYP, of the electrons alone, at long wavelengths; in size", "refractive index: B3LYP, of the electrons alone, at long wavelengths"], "in_general": "Perturbation theory gives the electronic permittivity and, except in most magnets, the Born charges. Where it can't take the ground state's functional, another stands in. Harmonic vibrations give the ions' part. Against measurements, r²SCAN's electronic permittivity was typically 5% off (HSE06's 2%), at worst 31% high or 66% low, and the top frequency 3%. Across 120 crystals, r²SCAN's static permittivity was typically 4% off below 20, and 21% above. Our DFT code gives the electrons' response and force constants. A repeat uses VASP. Our own scripts take slopes where runs give only forces or Berry phases, impose symmetry and sum rules, find the modes, and apply Gonze and Lee's formulas."}, "caution": "Some of these results are doubtful; see the notes after them.", "values": {"electronic_permittivity": 7.2, "static_permittivity": 7.7, "refractive_index": 2.683, "birefringence": 1.731, "lowest_optical_vibration_at_Γ_in_cm⁻¹": 176, "highest_vibration_at_Γ_without_the_longitudinal_shift_in_cm⁻¹": 231, "highest_vibration_at_Γ_with_the_longitudinal_shift_in_cm⁻¹": 231}, "structure": {"cell": {"a": 3.757, "c": 9.894}, "sites": [["Pt", "1a", 0, 0, 0], ["Se", "2d", "1/3", "2/3", 0.1335]], "relaxed_in": "B3LYP", "starting_structure": "a measured one from the Crystallography Open Database"}, "notes_on_the_results": {"notes": ["Our DFT code calculated the response to a field and the vibrations at Γ by perturbation theory in B3LYP, for the relaxed crystal. The field's k-mesh was a little too coarse. So the response is corrected by two thirds of the change that r²SCAN shows from that mesh to a converged one, since HSE06's electronic permittivity changed by about that share in our tests. Uncorrected, its mean is 7.07.", "Electronic permittivity ε∞, with the ions held: 9.81 in the plane of a and b and 1.97 along c, with a mean of 7.20. Well below the gap and above the vibrations, the mean gives a refractive index of 2.683, and the birefringence is 1.731, with the lower index for a field along c.", "Born charges in e, as means over directions: Pt +1.90 (principal values −0.02, +2.86 and +2.86), Se −0.95 (principal values −1.43, −1.43 and +0.01).", "Static permittivity, with the ions free and the cell held: 10.6 in the plane of a and b and 1.97 along c, with a mean of 7.74. Of the 0.54 that the ions add to the mean, 0.54 comes from the vibration at 216 cm⁻¹ (kinetic energy 55% Se and 45% Pt). The polar vibrations' mean frequency, weighted by what each adds and taken over inverse squares, is 216 cm⁻¹.", "Optical vibrations at Γ, without the longitudinal shift, in cm⁻¹: 176 (×2), 201, 216* (×2), 231*. Those marked * are infrared-active. The lowest one's kinetic energy is 100% Se, and the highest one's 55% Se and 45% Pt. With the field that a long polar wave brings, the highest frequency in any direction is 231 cm⁻¹."], "on_the_method": {"caveats": ["Our DFT code calculated the response to a field and the vibrations at Γ by perturbation theory in B3LYP, for the relaxed crystal. The field's k-mesh was a little too coarse. So the response is corrected by two thirds of the change that r²SCAN shows from that mesh to a converged one, since HSE06's electronic permittivity changed by about that share in our tests.", "Its layers, chains or molecules are all but unbound in this functional, so its volume probably depends on where the relaxation stopped."]}}, "run_times": {"this_calculation": ["Our DFT code, B3LYP DFPT Γ-point phonons with their ground state (3 atoms, 144 k-points): 2.1 min on 32 vCPUs (Intel Xeon).", "Our DFT code, B3LYP single point (3 atoms, 50 k-points): 11 s on 16 vCPUs (AMD EPYC).", "Our DFT code, B3LYP DFPT permittivity and Born charges with their ground state (3 atoms, 50 k-points): 51 s on 16 vCPUs (AMD EPYC).", "Our DFT code, B3LYP DFPT permittivity and Born charges with their ground state (3 atoms, 144 k-points): 95 s on 32 vCPUs (Intel Xeon).", "Our DFT code, r²SCAN DFPT permittivity and Born charges with their ground state, 3 runs (3 atoms): from 13 s (50 k-points) to 3.3 min (144 k-points, 192-point k-mesh for the field's response in a reduced basis) on 4 vCPUs, summing to 4.4 min.", "Together these used 2.5 vCPU-hours."]}}